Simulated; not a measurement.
{"formula": "Nb2C", "space_group": "Pbcn", "property": "surface energy and work function", "of": {"face": "(1 1 1)", "termination": "Nb, with Nb at 0.51 Å, Nb at 0.79 Å and 2 C at 1.02 Å beneath it as cut"}, "method": {"name": "r²SCAN on a slab", "program": "dft", "known_error": "In our r²SCAN tests, work functions were 0.2 eV too low on average and up to 0.7 (37 faces of 16 crystals), and five elements' mean surface energies within 21% of measurement; compounds' are untested."}, "notes": ["The surface stress is rough: in our test on one face of a metal, it went from 0.8 to 1.9 N/m with the mesh and the thickness.", "The cut breaks 45.0 Nb–Nb (3.00 to 3.16 Å) and 11.3 Nb–C (2.18 to 2.23 Å) bonds per nm², for the two new faces together.", "The slab is bare and stoichiometric. A learned potential (PET-OMat) chose its cut and starting positions, from which r²SCAN relaxed it. A reconstruction may have been missed, and no other thickness was tried."], "caution": "The crystal's structure or ground state is in some doubt; see the notes after the results.", "structure": {"cell": {"a": 4.961, "b": 6.255, "c": 5.429}, "sites": [["Nb", "8d", 0.2466, 0.1211, 0.0772], ["C", "4c", 0, 0.3778, 0.25]], "relaxed_in": "r²SCAN", "starting_structure": "a calculated one from the Alexandria database", "slab": {"atoms": 48, "thickness_A": 12.6, "surface_cell": {"a": 7.35, "b": 7.98, "gamma": 65.2}}}, "values": {"surface_energy_J_per_m2": 2.75, "work_function_eV": 3.46, "tensile_surface_stress_averaged_over_directions_N_per_m": 2.1, "outer_atoms_move_out_from_slab_middle_A": {"Nb": -0.21}}, "ground_state": {"method": "r²SCAN", "program": "dft", "energy_above_hull_meV_per_atom": 17, "magnetic_order": "none"}, "notes_on_the_results": {"notes": ["The remaining notes are on the crystal's structure and ground state.", "The crystal lies 17 meV per atom above another structure of this formula, one from the Materials Project in space group Pnma."]}, "run_times": {"this_property": ["The learned potential PET-OMat, first guess at the structure, which DFT may not use (12 atoms): 7 s on 4 vCPUs (AMD EPYC).", "The learned potential PET-OMat, screening and relaxations of candidate slabs, 3 runs (at most 112 atoms): from 32 s (1 face) to 3.1 min (14 faces) on 16 vCPUs (AMD EPYC), summing to 4.4 min.", "r²SCAN relaxation in a fixed cell, 3 runs (cell with vacuum): from 15 s (24 atoms, 56 k-points, 6 steps) to 42 s (48 atoms, 25 k-points, 7 steps) on 16 vCPUs, summing to 86 s.", "r²SCAN single point, 6 runs: from 9 s (12 atoms, 1,188 k-points) to 75 s (48 atoms, 56 k-points, cell with vacuum) on 16 vCPUs, summing to 2.5 min.", "Together these used 2.2 vCPU-hours.", "These runs were for 3 cuts of its faces together."]}}